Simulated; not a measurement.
{"material": "amorphous SiO₂/largely crystalline HfO₂ with an oxide layer of In, at 3.6×10¹⁴ cations/cm²", "family": "thinner and thicker dipole layers between amorphous silica and largely crystalline hafnia", "design": {"dopant": "In", "codopant": null, "share": 50, "cations": 4}, "added_cations_1e14_per_cm2": {"In": 3.63}, "method": "Learned potentials made this structure. NEP89 quenched the two films, and PET-MAD relaxed them, and then, with every mass set to 25 u, melted the middle of the stack at 5000 K, held it at 3200 K for 4.5 ps, cooled it to 1400 K in 9 ps and then to 100 K, and relaxed it. r²SCAN at 500 eV (PAW, Γ point, dipole correction) then relaxed it for up to 12 steps, towards 0.12 eV/Å. Atoms tagged 0 stayed where the potentials put them, and those tagged 2 moved as one body. The undoped stacks' and crystalline oxides' values were calculated beforehand in the DFT code, with the same PAW files. A threshold shift is the vacuum step of a blank, which is the same stack with a layer of HfO₂, less this stack's. The blank's layer has as many cations as this one. What HSE06 adds to the blank is taken from a blank with eight. No cell was tested for whether bonds still join the silica to the hafnia.", "check_against_measurements": "At this dose the method failed its check. With La, Al and Y, mean shifts from the blank were 0.165 V off, where predicting no shift gives 0.166, though the three came out in the measured order. From the stack with no layer, which wasn't the check's zero, they were 0.05 V off. The measured values were interpolated or scaled from other doses, and the other elements and quantities are unchecked at this one. No measured shift was compared for In.", "limits": "There is no silicon channel, gate metal or fixed charge, and the layer was put at the interface by hand. The potentials have no explicit long-range electrostatics. PET-MAD's energies favour large dipoles more than r²SCAN's do, so it probably exaggerates differences between layers. The slab's free faces can set its gap. The melt's height is fixed by an assumed volume for each oxide, which the added thickness mostly repeats.", "note": "This is one small glass. Its step scatters from glass to glass by 0.6 to 1.2 V, depending on the layer, so only the mean of many is a prediction. A state's shares are as the DFT code divides it among the atoms, and another division would give other shares.", "zero_of_the_shifts": "The blank only adds HfO₂ to HfO₂, which should shift nothing, yet its vacuum step lies 0.21 ± 0.05 V from that of the stack with no layer, for an unknown cause. So the zero of these shifts is unsure by about that much, and those from the blank were mostly more negative than the measured ones. This layer's mean shift is negative from the blank and positive from the stack with no layer, so the calculation doesn't show which way it moves a threshold.", "threshold_shift_of_all_cells_V": {"mean": -0.152, "standard_error": 0.062, "cells": 127, "mean_from_the_stack_with_no_layer": 0.06}, "r2SCAN": {"vacuum_step_hafnia_less_silica_eV": -2.172, "slab_gap_eV": 3.648, "highest_filled_state_shares": {"O": 0.96, "Si": 0.03, "Hf": 0.0, "In": 0.01}, "lowest_empty_state_shares": {"O": 0.54, "Si": 0.03, "Hf": 0.08, "In": 0.35}, "threshold_shift_V": 0.287, "largest_force_left_eV_per_angstrom": 0.118, "dopants": {"In": {"effective_coordination_number": 5.13, "oxygen_bond_angstrom": 2.147, "share_of_its_oxygens_on_Si": 0.61, "share_of_its_oxygens_on_Hf": 0.56}}, "Si_O_Si_bridges": 42, "oxygens_on_one_Si": 12, "O_O_bonds": 0}, "structure_from_the_learned_potentials": {"cell_angstrom": [10.5, 10.5, 29.0], "elements": "O O Si O Si Si Si O O O O Si O O O O O O O Si O Si O Si O Si Si O O Si O Si O O O O O Si O O Si O Si Si O O Si O O O O Si Si O O O Si O Si O O O O O O O O Si O Si Si O Hf O O Hf O Hf O O Hf O Hf O O O O O Hf Hf O O Hf O O O O Hf O O Hf O O O O O O O Hf Hf O O O O Hf O Hf O Hf Hf O O Hf Hf Hf O O Hf O O Hf O Hf O O O O Hf O Hf O O O O In In In O O O In O O O", "tags": "0111000110110110100101010110110110111100010001011111101100011000100111012211111112222121122112112121121111221221212222211222112122222111221121211111111111", "positions_angstrom": [[1.367, 3.552, 9.516], [0.757, 4.749, 11.857], [7.051, 4.63, 9.95], [2.052, 1.606, 14.247], [2.68, 0.043, 7.721], [1.785, 3.06, 8.02], [7.221, 2.867, 6.405], [4.467, 9.065, 13.799], [8.943, 9.079, 11.469], [1.906, 1.447, 7.953], [6.259, 9.58, 11.783], [5.121, 8.596, 12.402], [5.672, 4.278, 9.108], [8.515, 6.768, 15.814], [5.955, 7.245, 12.849], [3.459, 10.0, 9.067], [2.652, 3.92, 14.088], [0.466, 3.497, 7.095], [2.461, 7.602, 9.047], [3.316, 5.426, 13.957], [6.526, 1.433, 6.004], [9.954, 7.114, 15.179], [8.234, 2.994, 7.757], [7.641, 9.974, 11.051], [9.153, 5.465, 7.027], [5.953, 5.649, 12.74], [7.607, 3.558, 14.276], [6.089, 9.77, 7.238], [8.015, 0.998, 11.43], [5.236, 1.82, 14.992], [8.081, 5.749, 9.346], [0.067, 8.885, 11.34], [0.956, 9.692, 12.394], [5.876, 3.805, 6.618], [9.973, 8.796, 14.972], [0.42, 7.292, 11.476], [6.532, 5.271, 11.318], [1.059, 3.353, 11.088], [10.291, 7.312, 8.34], [7.688, 7.738, 7.816], [4.943, 3.433, 7.929], [8.492, 3.814, 15.643], [8.811, 6.591, 8.148], [9.366, 3.856, 6.875], [3.839, 0.305, 6.574], [3.975, 8.376, 11.222], [5.399, 0.698, 6.97], [2.39, 2.651, 11.763], [10.26, 2.402, 11.244], [4.413, 5.162, 12.803], [7.436, 9.273, 14.336], [0.75, 6.193, 12.595], [8.656, 2.467, 11.523], [5.242, 8.067, 9.028], [7.909, 3.342, 10.396], [3.935, 5.834, 15.369], [3.756, 8.474, 9.599], [8.5, 3.417, 5.486], [6.584, 8.789, 8.405], [4.457, 1.931, 13.506], [2.172, 6.41, 13.367], [1.533, 9.385, 7.425], [3.312, 3.668, 7.718], [7.314, 9.8, 9.454], [5.118, 0.433, 15.911], [0.505, 9.265, 9.818], [5.182, 1.82, 8.16], [8.73, 9.979, 14.869], [8.498, 3.194, 12.975], [2.96, 2.503, 13.258], [1.046, 8.33, 8.604], [9.541, 0.742, 14.194], [8.221, 9.721, 21.98], [4.723, 0.656, 23.507], [6.754, 4.904, 13.955], [1.33, 0.249, 18.203], [1.262, 9.417, 19.882], [4.584, 5.819, 17.279], [8.153, 9.493, 19.882], [4.656, 1.8, 19.634], [10.073, 3.27, 19.369], [9.968, 5.589, 21.699], [1.216, 4.47, 21.984], [2.971, 0.333, 21.696], [2.969, 5.58, 21.689], [0.871, 0.666, 16.288], [9.971, 0.338, 21.688], [5.929, 7.237, 16.795], [1.278, 5.498, 17.706], [6.47, 7.056, 23.081], [1.218, 0.655, 23.508], [0.997, 6.97, 19.201], [4.776, 0.412, 18.17], [1.216, 3.097, 23.458], [6.346, 4.67, 17.82], [0.775, 3.549, 16.711], [4.715, 3.098, 23.462], [8.081, 5.609, 17.314], [2.968, 3.054, 21.502], [3.045, 4.306, 17.747], [6.275, 3.232, 19.379], [8.218, 5.908, 23.514], [3.028, 9.58, 17.954], [1.299, 4.345, 19.772], [9.76, 4.946, 18.134], [1.172, 1.816, 19.483], [9.969, 8.312, 21.501], [6.469, 8.31, 21.497], [6.371, 8.134, 19.28], [9.97, 7.059, 23.086], [4.72, 5.907, 23.503], [4.764, 9.505, 19.815], [9.971, 3.062, 21.5], [8.172, 7.089, 18.8], [2.97, 7.053, 23.077], [2.97, 8.306, 21.493], [9.971, 1.805, 23.082], [6.471, 0.337, 21.69], [6.471, 1.803, 23.086], [2.979, 2.986, 19.373], [8.159, 3.91, 19.884], [8.221, 0.655, 23.508], [1.22, 9.72, 21.979], [2.97, 1.803, 23.086], [9.939, 8.17, 19.424], [4.63, 4.281, 19.899], [8.219, 8.35, 23.454], [2.958, 8.06, 19.286], [4.719, 8.348, 23.451], [8.222, 3.097, 23.456], [4.719, 4.465, 21.983], [6.471, 5.585, 21.692], [8.22, 4.472, 21.986], [3.021, 1.555, 17.792], [6.757, 2.207, 14.604], [8.38, 0.234, 16.26], [1.222, 8.349, 23.452], [4.721, 9.719, 21.98], [10.012, 9.592, 18.068], [8.159, 0.206, 18.186], [1.222, 5.908, 23.51], [9.387, 1.848, 18.155], [6.465, 3.058, 21.505], [6.662, 1.579, 18.281], [2.557, 2.771, 16.104], [0.984, 10.379, 14.256], [9.79, 2.146, 15.996], [2.887, 6.845, 17.66], [0.595, 6.628, 16.204], [10.113, 6.363, 13.751], [5.752, 8.855, 15.423], [4.787, 6.957, 19.242], [4.598, 2.952, 15.936], [6.412, 9.549, 17.84]]}, "structure_after_r2SCAN": {"cell_angstrom": [10.5, 10.5, 29.0], "elements": "O O Si O Si Si Si O O O O Si O O O O O O O Si O Si O Si O Si Si O O Si O Si O O O O O Si O O Si O Si Si O O Si O O O O Si Si O O O Si O Si O O O O O O O O Si O Si Si O Hf O O Hf O Hf O O Hf O Hf O O O O O Hf Hf O O Hf O O O O Hf O O Hf O O O O O O O Hf Hf O O O O Hf O Hf O Hf Hf O O Hf Hf Hf O O Hf O O Hf O Hf O O O O Hf O Hf O O O O In In In O O O In O O O", "tags": "0111000110110110100101010110110110111100010001011111101100011000100111012211111112222121122112112121121111221221212222211222112122222111221121211111111111", "positions_angstrom": [[1.367, 3.552, 9.516], [0.53, 4.705, 11.785], [7.004, 4.688, 9.96], [1.701, 1.601, 14.171], [2.68, 0.043, 7.721], [1.785, 3.06, 8.02], [7.221, 2.867, 6.405], [4.266, 9.074, 13.762], [8.878, 9.146, 11.487], [1.906, 1.447, 7.953], [6.159, 9.525, 11.744], [4.999, 8.599, 12.408], [5.672, 4.278, 9.108], [8.084, 6.735, 15.624], [5.761, 7.227, 12.903], [3.459, 10.0, 9.067], [2.422, 3.896, 13.987], [0.466, 3.497, 7.095], [2.461, 7.602, 9.047], [3.045, 5.42, 13.846], [6.526, 1.433, 6.004], [9.53, 7.074, 15.003], [8.234, 2.994, 7.757], [7.541, 9.976, 11.052], [9.153, 5.465, 7.027], [5.687, 5.655, 12.656], [7.244, 3.494, 14.212], [6.089, 9.77, 7.238], [7.806, 1.02, 11.432], [4.88, 1.769, 14.951], [8.081, 5.749, 9.346], [-0.018, 8.865, 11.302], [0.904, 9.579, 12.393], [5.876, 3.805, 6.618], [9.593, 8.748, 14.842], [0.216, 7.251, 11.374], [6.396, 5.376, 11.271], [0.886, 3.319, 11.031], [10.291, 7.312, 8.34], [7.688, 7.738, 7.816], [4.943, 3.433, 7.929], [8.053, 3.8, 15.605], [8.811, 6.591, 8.148], [9.366, 3.856, 6.875], [3.839, 0.305, 6.574], [3.892, 8.356, 11.213], [5.399, 0.698, 6.97], [2.186, 2.583, 11.699], [10.094, 2.362, 11.222], [4.12, 5.236, 12.649], [7.074, 9.21, 14.253], [0.467, 6.152, 12.506], [8.499, 2.456, 11.54], [5.242, 8.067, 9.028], [7.815, 3.396, 10.441], [3.655, 5.823, 15.267], [3.756, 8.474, 9.599], [8.5, 3.417, 5.486], [6.584, 8.789, 8.405], [4.15, 1.85, 13.457], [1.846, 6.376, 13.344], [1.533, 9.385, 7.425], [3.312, 3.668, 7.718], [7.314, 9.8, 9.454], [4.706, 0.391, 15.847], [0.505, 9.265, 9.818], [5.182, 1.82, 8.16], [8.374, 9.937, 14.728], [8.276, 3.139, 13.013], [2.679, 2.448, 13.203], [1.046, 8.33, 8.604], [9.2, 0.677, 14.041], [7.671, 9.705, 21.812], [4.173, 0.64, 23.34], [6.369, 4.798, 13.86], [0.804, 0.234, 18.079], [0.732, 9.405, 19.73], [4.111, 5.755, 17.232], [7.609, 9.48, 19.71], [4.122, 1.79, 19.483], [9.526, 3.284, 19.193], [9.419, 5.573, 21.531], [0.667, 4.454, 21.816], [2.421, 0.317, 21.528], [2.42, 5.564, 21.522], [0.401, 0.63, 16.16], [9.421, 0.322, 21.52], [5.639, 7.084, 16.816], [0.766, 5.472, 17.553], [5.921, 7.04, 22.913], [0.669, 0.639, 23.341], [0.48, 6.969, 19.035], [4.262, 0.396, 18.023], [0.666, 3.081, 23.291], [5.854, 4.587, 17.683], [0.321, 3.514, 16.577], [4.166, 3.082, 23.294], [7.533, 5.624, 17.13], [2.419, 3.038, 21.334], [2.561, 4.282, 17.587], [5.748, 3.194, 19.225], [7.668, 5.892, 23.347], [2.497, 9.552, 17.804], [0.77, 4.337, 19.604], [9.234, 4.958, 17.969], [0.64, 1.814, 19.334], [9.42, 8.296, 21.334], [5.92, 8.294, 21.33], [5.873, 8.093, 19.105], [9.421, 7.043, 22.919], [4.17, 5.891, 23.336], [4.272, 9.495, 19.637], [9.421, 3.046, 21.333], [7.685, 7.056, 18.693], [2.421, 7.037, 22.909], [2.42, 8.29, 21.326], [9.422, 1.789, 22.914], [5.922, 0.321, 21.523], [5.921, 1.787, 22.918], [2.442, 2.962, 19.223], [7.626, 3.892, 19.73], [7.672, 0.639, 23.34], [0.67, 9.704, 21.812], [2.421, 1.787, 22.919], [9.406, 8.138, 19.267], [4.096, 4.272, 19.723], [7.67, 8.334, 23.286], [2.421, 8.038, 19.122], [4.17, 8.332, 23.284], [7.672, 3.081, 23.288], [4.17, 4.449, 21.816], [5.921, 5.569, 21.524], [7.671, 4.456, 21.818], [2.504, 1.522, 17.658], [6.408, 2.139, 14.551], [7.967, 0.228, 16.092], [0.672, 8.333, 23.285], [4.172, 9.703, 21.812], [9.497, 9.562, 17.92], [7.662, 0.18, 18.006], [0.672, 5.892, 23.342], [8.876, 1.824, 18.013], [5.915, 3.042, 21.337], [6.155, 1.514, 18.19], [2.144, 2.773, 15.978], [0.648, 10.336, 14.195], [9.354, 2.12, 15.856], [2.396, 6.802, 17.516], [0.152, 6.593, 16.046], [9.754, 6.316, 13.586], [5.46, 8.782, 15.432], [4.262, 6.948, 19.11], [4.216, 2.886, 15.898], [5.924, 9.488, 17.626]]}, "run_times": ["melt and quench of 2 cells with the learned potential PET-MAD, 64 runs (154 atoms): 1,990 to 5,156 s each on 4 vCPUs (AMD EPYC, Intel Xeon).", "r²SCAN relaxation, 127 runs (154 atoms): 94 to 569 s each on 16 vCPUs (AMD EPYC, Intel Xeon).", "HSE06 single point, 4 runs (154 atoms): 332 to 412 s each on 16 vCPUs (AMD EPYC)."]}